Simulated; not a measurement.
{"formula": "AgAuSb4", "space_group": "P2_1/c", "property": "optical response and colour of a metal", "method": {"name": "r²SCAN+rVV10", "program": "dft", "known_error": "In our tests on 21 metals, its reflectance near 633 nm missed the measured one by 4 percentage points in the median, but by 19 to 28 in copper, TiN and AuAl₂, and in an earlier test by 38 in VN."}, "notes": ["The spectrum is that of independent particles, without local fields or spin–orbit coupling. The free electrons' damping isn't calculated, but taken as 0.1 eV. The transitions between bands are smeared by 0.1 eV, and their lifetimes, which would smooth peaks and dips, are left out.", "A reflectance is a flat surface's at normal incidence, and the colour is that of its mirror reflection in daylight. They and ε are means over polarisations. The film is free-standing and has that mean ε, and the sunlight is AM1.5G. The sphere is far smaller than the wavelength, and a value for a range is a mean over photon energy.", "The lowest plasmon is taken as the first energy at which ε₁ rises through zero with an ε₂ under 2, or under 5 if that zero is sharp. The strongest peak of energy loss can lie far higher. Over 8 eV ε₁ often grazes zero, so the plasmon can be many eV wide, and another zero could have counted. Its energy hasn't been tested against measurement."], "structure": {"cell": {"a": 6.725, "b": 6.712, "c": 6.7, "beta": 90.48}, "sites": [["Ag", "2a", 0, 0, 0], ["Au", "2d", 0.5, 0, 0.5], ["Sb", "4e", 0.1248, 0.1231, 0.3787], ["Sb", "4e", 0.377, 0.6237, 0.3745]], "relaxed_in": "r²SCAN+rVV10", "starting_structure": "a calculated one from the Alexandria database"}, "values": {"unscreened_plasma_energy_of_free_electrons_eV": 4.63, "least_unscreened_plasma_energy_over_polarisations_eV": 4.53, "polarisation_of_plasmon_and_onset": "none, as they are those of the mean ε", "lowest_plasmon_eV": 15.14, "interband_onset_eV": null, "reflectance_percent": {"450 nm": 66, "550 nm": 64, "633 nm": 66, "650 nm": 67}, "permittivity_at_633_nm": {"ε1": -9.6, "ε2": 31}, "interband_ε2": {"0.5 eV": 62, "0.75 eV": 40, "1 eV": 31, "1.25 eV": 40, "1.5 eV": 42, "2 eV": 29, "3 eV": 16, "5 eV": 4.7}, "plasmonic_quality_−ε1/ε2_at_633_nm": 0.31, "colour_CIELAB": {"L*": 84, "a*": 1, "b*": -2, "C*": 2}, "sunlight_absorbed_by_an_opaque_piece_percent": 34, "daylight_through_a_10_nm_film_percent": 15, "width_of_hyperbolic_range_eV": 0.0, "absorption_of_a_small_sphere_in_water_um2_per_um3": {"400 to 700 nm": 10, "700 to 1350 nm": 3.5}, "mean_interband_ε2_from_800_to_2500_nm": 41}, "ground_state": {"method": "r²SCAN+rVV10", "program": "dft", "energy_above_hull_meV_per_atom": 74, "magnetic_order": "none"}, "notes_on_the_results": {"notes": ["The free electrons' plasma energy is 4.63 eV (4.7 along b, 4.6 at 7° from a and 4.5 nearly perpendicular to the ab plane). The mean ε₁ first rises through zero at 0.98 eV, but with an ε₂ of 33 that is too damped to count as a plasmon. The lowest zero that is sharp, or has little loss, is the plasmon at 15.14 eV.", "Up to 8 eV, the mean ε₂ of the transitions between bands has a local peak of 43 at 1.4 eV. It is already over 1 at 0.3 eV, the lowest energy that is looked at, so no onset is given. A clear window, in which it stays under 1 just above the plasmon, is looked for only where the plasmon lies under 5 eV.", "The absorption of a small sphere of it in water has no strong, clear peak between 0.5 and 5 eV, but rises to 114 μm² per μm³ by 5 eV. The sphere's plasmon needs ε₁ near −3.5 and a small ε₂.", "From 1.50 eV to 1.58 eV, ε₁ is negative for one polarisation and positive for another, and that is the widest of several such stretches. But to count as hyperbolic it has to be larger in size than ε₂ in both, and no such range is 0.05 eV wide. Within that stretch it comes nearest at 1.53 eV, where ε is −1.7 + 42i at 28° from c and 1.6 + 43i at 29° from a."]}, "run_times": {"this_property": ["r²SCAN+rVV10 single point with independent-particle optics (12 atoms, 200 k-points, 100-point k-mesh for the optics, 184 bands, k·p interpolation between the k-points): 36 s on 16 vCPUs (AMD EPYC)."]}}